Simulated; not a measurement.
{"fragment": "cyclo[C(CH3)(O)CHCCHCH]", "formula": "C6H6O", "face": "Rh(100)", "about": "Part of a network of reactions for the thermal atomic layer deposition of Rh on itself. The slab was cut from the crystal at rev-vdW-DF2's lattice (a = 3.811 Å), and is 7.6 Å thick, with its lowest 60% of atoms held. In rev-vdW-DF2 its surface energy is 14% above that of the lowest face that was tried, (111). In rev-vdW-DF2's tests of this slab with Cl, CO and an adatom, a finer k-mesh than the energies' moved an energy of adsorption by up to 0.01 eV (0.6%), a wider cell (where the site was the same) by 0.007 eV (0.4%), and more held layers by 0.02 eV (1.1%), where the percentages are of those energies' mean size.", "method": "Plane-wave PAW DFT. rev-vdW-DF2 made the structures and vibrations, from starts that learned potentials proposed, and r²SCAN+rVV10, optB88-vdW and RPBE are single points on those structures. optB88-vdW is close kin to rev-vdW-DF2, so their agreement shows little, and RPBE has no dispersion, so it binds large fragments too weakly. A star marks what is adsorbed. Each fragment is alone in its cell on a clean face, where a film that grows is crowded and rough. Energies are electronic, with no zero-point energy unless they say so. The slab is Rh80, with its lowest 48 atoms held, in a cell of 1.16 nm² by 25 Å, with a dipole correction. Its k-mesh is 2×2 shifted for structures and 3×3 for energies, which are extrapolated from a Gaussian smearing of 0.2 eV. Each energy had a search for lower electronic states. rev-vdW-DF2's also tested for a magnet, and the other methods have spin only where it found one. Free molecules and solids were relaxed in rev-vdW-DF2 too, in cells and meshes of their own, and each method has one cutoff for them and the slab. Atoms count as bonded within 1.22 times the sum of their covalent radii plus 0.1 Å, and hollows of different stacking aren't told apart. Wavenumbers are with the slab held still, so by the reduced mass the stretch of a bond to one of its atoms is too low, by up to about half where that atom is much the lighter.", "search": "The learned potential PET-MAD relaxed 112 starts, which were made by docking it at random sites. It then tried 96 changes to the lowest. Another learned potential relaxed 144 more starts. DFT relaxed 2 of the proposed structures.", "known_errors": ["Against 9 binding energies of H, O and small molecules on Ru, Rh and Ir, derived from measurements, the mean absolute error was 0.33 eV (29% of the mean size) in rev-vdW-DF2, 0.49 (43%) in r²SCAN+rVV10, 0.33 (29%) in optB88-vdW and 0.29 (25%) in RPBE. In rev-vdW-DF2, all of them were too strong. RPBE's error is mostly that of NH₃ and two alkanes, which it binds too weakly or not at all. In rev-vdW-DF2, 7 differences between them of over 0.2 eV (0.61 on average) were 25% off, and 100% had the right sign. So rev-vdW-DF2 missed our pass mark (0.2 eV and 25%, with differences under 50% off and 85% right in sign). Trends between faces are barely tested. No measured case had a halogen, a precursor or a large ligand, or was on Mo or a compound.", "A random 75 early fragments were searched again, about three times as hard and from another seed. In rev-vdW-DF2 that found a state over 0.1 eV lower (3% of a mean formation energy) in 6 of them, by at most 0.8 eV. The larger ones among them had had about 50 to 65 starts on PET-MAD, where later ones have 112."], "first_starts_that_became_something_else_on_PET-MAD": {"[CH3][C]12[CH][C][CH][CH]1[O]2*": 5, "cyclo[C(CH3)(O)CHCCCH]* + H*": 4, "CH3C(O)CHCHCCH*": 3, "cyclo[C(CH3)(O)CCCHCH]* + H*": 1, "others": 2}, "formation_energy_eV": {"reaction": "6 CH4(g) + H2O(g) → cyclo[C(CH3)(O)CHCCHCH]* + 10 H2(g)", "rev-vdW-DF2": 5.52, "r²SCAN+rVV10": 6.04, "optB88-vdW": 5.58, "RPBE": 8.14, "range": "2.62 eV, 41% of their mean size (0.52 eV without RPBE)", "signs": "agree"}, "in_rev-vdW-DF2": {"bonded": "O to 2 Rh; C to 1 Rh (×2); C to 2 Rh (×2)", "bonds_to_the_slab_Å": {"O6–Rh(s)": [2.09, 2.14], "C7–Rh(s)": [2.06], "C9–Rh(s)": [2.05, 2.17], "C10–Rh(s)": [2.18, 2.43], "C12–Rh(s)": [2.09]}, "own_bonds_Å": {"C1–C5": 1.52, "C5–O6": 1.48, "C5–C7": 1.55, "C7–C9": 1.46, "C9–C10": 1.48, "C5–C12": 1.53, "C10–C12": 1.45}, "bader_charge_e": -0.76, "bader_charges_e": {"C1": 0.03, "C5": 0.45, "O6": -0.9, "C7": -0.11, "C9": -0.19, "C10": -0.16, "C12": -0.09}, "work_function_eV": {"clean": 5.37, "with_it": 4.7}, "d_band_centre_of_the_bonded_atoms_when_clean_eV": -1.7, "largest_move_of_a_slab_atom_Å": 0.2, "wavenumbers_cm-1": "132 149 197 209 240 278 317 354 431 461 478 568 598 614 717 756 770 788 828 878 902 952 1001 1018 1093 1103 1139 1213 1243 1283 1345 1425 1433 2828 2941 3013 3021 3045 3057", "poses_and_their_eV_above_it_on_the_structures_mesh": [["O to 2 Rh; C to 1 Rh (×2); C to 2 Rh (×2)", 0.0], ["O to 2 Rh; C to 1 Rh (×3); C to 2 Rh", 0.33]], "structure_Å": "C1 0.00 0.00 3.88; H2 0.85 0.64 4.15; H3 -0.93 0.56 4.05; H4 0.01 -0.89 4.53; C5 0.10 -0.42 2.42; O6 0.11 0.84 1.65; C7 -1.04 -1.39 2.01; H8 -2.02 -1.28 2.49; C9 -0.49 -2.66 1.55; C10 0.97 -2.59 1.76; H11 1.55 -3.48 2.10; C12 1.35 -1.25 2.13; H13 2.27 -1.02 2.67; Rh(s) -1.22 1.26 0.09; Rh(s) 1.54 1.26 0.11; Rh(s) -1.21 -1.37 -0.04; Rh(s) -1.15 -4.05 0.19; Rh(s) 1.60 -1.40 0.06; Rh(s) 1.58 -4.17 0.03"}, "run_times": ["a search for a fragment's poses with the learned potential PET-MAD (93 atoms): 578 s on 16 vCPUs (AMD EPYC).", "relaxations with a learned potential, and not DFT (93 atoms): 17 s on one shared H100.", "rev-vdW-DF2 relaxation of a slab, 3 runs (80 to 93 atoms): 67 to 247 s each on 16 vCPUs (AMD EPYC, Intel Xeon).", "rev-vdW-DF2 single point on a slab, with a search for lower electronic states, 3 runs (80 to 93 atoms): 36 to 998 s each on 16 vCPUs (AMD EPYC, Intel Xeon).", "r²SCAN+rVV10 single point on a slab, with a search for lower electronic states, 2 runs (80 to 93 atoms): 157 to 850 s each on 16 vCPUs (AMD EPYC, Intel Xeon).", "optB88-vdW single point on a slab, with a search for lower electronic states, 2 runs (80 to 93 atoms): 83 to 129 s each on 16 vCPUs (AMD EPYC, Intel Xeon).", "RPBE single point on a slab, with a search for lower electronic states, 2 runs (80 to 93 atoms): 42 to 153 s each on 16 vCPUs (AMD EPYC, Intel Xeon).", "rev-vdW-DF2 force constants of an adsorbate by finite differences in the DFT code, 3 runs (93 atoms): 553 to 791 s each on 16 vCPUs (AMD EPYC)."]}